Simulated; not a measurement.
{"formula": "Sc2Pt3AuSi4", "space_group": "P-4m2", "property": "orbital make-up of the electronic states", "method": {"name": "r²SCAN, with Löwdin's projections of the states", "program": "our DFT code", "known_error": "In our tests on 61 crystals, our DFT code and VASP agreed within 0.05 eV on a centre and 1 point on a share nine times in ten, but another choice of orbitals often changes a share by 10 to 60% of itself, and typically moves a centre by 0.1 eV, or by 0.3 for an early metal's d and 0.7 for a metal's p."}, "notes": ["Our DFT code projects the states on free atoms' orbitals, made orthogonal by Löwdin's method, and our own script averages over energy, so counts and shares are approximate.", "A shell's centre is the mean energy of the middle 80% of its filled states, over all its element's atoms, and its marks are the means around their 10% and 90% points. Its count includes its share of the bonds, so a formally empty shell has one too.", "Energies are from the Fermi level, and states are counted down to −12 eV, or −17 for Sc 3d and Si 3p. A shell may have gaps between its marks, so its centre is a mean and needn't be a level. Weight in a distant band can pull a mark far out, and the centre too.", "Densities of states are of both spins, and are converged to about 5%, except beside narrow peaks and in dips. Those at the Fermi level are averaged over about 0.1 eV, so beside a steep edge they take in its tail.", "The rest of the states lies in shells that aren't named, such as most elements' outer s, or in no orbital, as between the atoms. Most metals' empty p shells aren't projected on, so their neighbours' counts and shares take in part of that weight.", "The d shell of Sc is wide enough to take in part of the neighbours' states, so its weight in the filled states and at the Fermi level can be too high.", "These states are calculated without spin–orbit coupling, which would split Au 5d and Pt 5d."], "values": {"filled_shells": {"Sc 3d": {"electrons_per_atom": 1.9, "centre_eV": -2.1, "lower_mark_eV": -6.8, "upper_mark_eV": -0.3}, "Pt 5d": {"electrons_per_atom": 9.0, "centre_eV": -4.8, "lower_mark_eV": -7.1, "upper_mark_eV": -2.4}, "Au 5d": {"electrons_per_atom": 9.5, "centre_eV": -6.0, "lower_mark_eV": -7.7, "upper_mark_eV": -3.4}, "Si 3p": {"electrons_per_atom": 3.0, "centre_eV": -4.49, "lower_mark_eV": -8.1, "upper_mark_eV": -0.9}}, "states_at_the_fermi_level_per_eV_per_atom": 0.36, "mean_states_per_eV_per_atom_in_ranges_from_the_fermi_level": {"−1.5 to 0 eV": 0.47, "−0.3 to 0 eV": 0.41, "0 to 0.3 eV": 0.34, "0 to 1.5 eV": 0.36}, "shares_at_the_fermi_level_percent": {"Sc 3d": 37, "Si 3p": 28, "Pt 5d": 16, "Au 5d": 4, "the rest": 16}, "states_at_the_fermi_level_per_eV_per_atom_of_its_element": {"Sc 3d": 0.66, "Pt 5d": 0.19, "Au 5d": 0.13, "Si 3p": 0.25}}, "structure": {"cell": {"a": 4.075, "c": 10.017}, "sites": [["Sc", "2g", 0, 0.5, 0.2501], ["Pt", "1a", 0, 0, 0], ["Pt", "2g", 0, 0.5, 0.6266], ["Au", "1b", 0.5, 0.5, 0], ["Si", "1c", 0.5, 0.5, 0.5], ["Si", "1d", 0, 0, 0.5], ["Si", "2g", 0, 0.5, 0.8579]], "relaxed_in": "r²SCAN", "starting_structure": "a calculated one from the Alexandria database"}, "ground_state": {"method": "r²SCAN", "program": "our DFT code", "energy_above_hull_meV_per_atom": 50, "magnetic_order": "none"}, "notes_on_the_results": {"notes": ["Within 1.5 eV of the Fermi level the density of states, per eV and atom and averaged over about 0.1 eV, is highest (0.59) at −1.35 eV. Within 1.5 eV of the Fermi level it is lowest (0.26) at +1.45 eV."]}, "run_times": {"this_property": ["Our DFT code, r²SCAN single point with density of states (10 atoms, 324 k-points, 1,792-point k-mesh for the density of states): 27 s on 16 vCPUs (AMD EPYC)."]}}